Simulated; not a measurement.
{"formula": "ZnS", "space_group": "P3m1", "property": "effective masses", "method": {"name": "r²SCAN without spin–orbit coupling or phonons, as the bare bands' conductivity masses, averaged over each edge's carriers at 300 K", "program": "The DFT code and BoltzTraP2 26.3.1", "known_error": "In our tests against HSE06 with spin–orbit coupling, r²SCAN's mean masses were 8% off for the electrons of 12 semiconductors and 13% off for the holes of nine, which were mostly too light."}, "notes": ["A carrier's mass is the harmonic mean over directions.", "The distance to the next band is the least at one k-point, among the states within 0.1 eV of the edge.", "Spin–orbit coupling splits a degenerate valence top, and can make the holes' density-of-states mass lighter.", "The remaining notes are on the crystal's structure and ground state.", "The gap in r²SCAN is typically 20 to 30% too narrow, by our tests."], "structure": {"cell": {"a": 3.81, "c": 56.043}, "sites": [["Zn", "1a", 0, 0, 0], ["Zn", "1a", 0, 0, 0.1112], ["Zn", "1a", 0, 0, 0.2778], ["Zn", "1a", 0, 0, 0.389], ["Zn", "1a", 0, 0, 0.5555], ["Zn", "1a", 0, 0, 0.7778], ["Zn", "1b", "1/3", "2/3", 0.0556], ["Zn", "1b", "1/3", "2/3", 0.2222], ["Zn", "1b", "1/3", "2/3", 0.4445], ["Zn", "1b", "1/3", "2/3", 0.611], ["Zn", "1b", "1/3", "2/3", 0.7223], ["Zn", "1b", "1/3", "2/3", 0.8889], ["Zn", "1c", "2/3", "1/3", 0.1667], ["Zn", "1c", "2/3", "1/3", 0.3334], ["Zn", "1c", "2/3", "1/3", 0.5], ["Zn", "1c", "2/3", "1/3", 0.6667], ["Zn", "1c", "2/3", "1/3", 0.8333], ["Zn", "1c", "2/3", "1/3", 0.9445], ["S", "1a", 0, 0, 0.0696], ["S", "1a", 0, 0, 0.2361], ["S", "1a", 0, 0, 0.3473], ["S", "1a", 0, 0, 0.5139], ["S", "1a", 0, 0, 0.7361], ["S", "1a", 0, 0, 0.9584], ["S", "1b", "1/3", "2/3", 0.0139], ["S", "1b", "1/3", "2/3", 0.1806], ["S", "1b", "1/3", "2/3", 0.4029], ["S", "1b", "1/3", "2/3", 0.5694], ["S", "1b", "1/3", "2/3", 0.6806], ["S", "1b", "1/3", "2/3", 0.8472], ["S", "1c", "2/3", "1/3", 0.1251], ["S", "1c", "2/3", "1/3", 0.2917], ["S", "1c", "2/3", "1/3", 0.4584], ["S", "1c", "2/3", "1/3", 0.6249], ["S", "1c", "2/3", "1/3", 0.7917], ["S", "1c", "2/3", "1/3", 0.9029]], "relaxed_in": "r²SCAN", "starting_structure": "a calculated one from the Materials Project"}, "values": {"electron_mass_mₑ": 0.21, "electron_density_of_states_mass_mₑ": 0.2, "effective_density_of_conduction_states_at_300_K_per_cm3": 2.3e+18, "conduction_bottom_at": "Γ", "distance_to_the_next_conduction_band_eV": 0.01, "hole_mass_mₑ": 1.3, "hole_masses_by_direction_mₑ": {"in the ab plane": 1.1, "along c": 2.0}, "hole_density_of_states_mass_mₑ": 1.9, "effective_density_of_valence_states_at_300_K_per_cm3": 6.6e+19, "valence_top_at": "Γ", "distance_to_the_next_valence_band_eV": 0.0}, "measured": ["Measured on ZnS (phase not stated): electron mass 0.27 m_e.", "Measured on ZnS (phase not stated): electron mass 0.27 m_e (300 K, zincblende and wurtzite not distinguished).", "Measured on ZnS (phase not stated): electron mass 0.28 m_e (at Γ).", "Measured on ZnS (phase not stated): hole mass 0.58 m_e (300 K, zincblende and wurtzite not distinguished).", "Measured on ZnS (α, P63mc): hole mass 0.5 m_e (in the basal plane).", "Measured on ZnS (P63mc): hole mass 1.4 m_e (along c, top).", "Measured on ZnS (phase not stated): hole mass 0.58 m_e.", "Measured on ZnS (hexagonal): hole mass 0.49 m_e (in the basal plane, heavy hole).", "Measured on ZnS (wurtzite, P63mc): hole mass 1.4 m_e (along c, top valence band (Γ9), approximate).", "Measured on ZnS (phase not stated): hole mass 0.59 m_e.", "Measured on ZnS (hexagonal): hole mass 1.4 m_e (along c, heavy hole)."], "ground_state": {"method": "r²SCAN", "program": "dft", "energy_above_hull_meV_per_atom": 0, "magnetic_order": "none"}, "notes_on_the_results": {"notes": ["Two bands meet at the valence top, to within 5 meV."]}, "run_times": {"this_property": ["r²SCAN single point with band energies, 8 runs (36 atoms, 36 k-points): from 20 s (bands at 16 k-points) to 2.1 min (bands at 160 k-points) on 16 vCPUs (AMD EPYC), summing to 10 min.", "BoltzTraP2, band interpolation and Boltzmann transport (36 atoms, 26 bands, 152 irreducible k-points): 23 s on 4 vCPUs (AMD EPYC).", "Together these used 2.7 vCPU-hours."]}}